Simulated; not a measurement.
{"title": "Hydrogen abstraction by a radical, on α-cristobalite SiO₂(101) with 4.9 single silanols per nm²: first SiH₂(NHtBu)₂ binds at O–H and loses NHtBu as tBuNH₂; and in this step the radical OH takes a hydrogen from the grafted group's central atom", "sort": "hydrogen abstraction by a radical", "process": "Steps of this sort occur in a plasma's half-cycle of atomic layer deposition. These molecules and this surface are one of many combinations that were calculated for comparison, and need not be a working process.", "equation": "O–SiH₂(NHtBu)* + OH → O–SiH(NHtBu)* + H₂O", "notation": "A star marks what is bound to the surface. The atoms before a grafted atom count the surface's hydrogens that its ligands have taken, and it may be bonded to more. NHtBu is tert-butylamido.", "surface": "α-cristobalite SiO₂(101) with 4.9 single silanols per nm², carrying the product of O–H* + SiH₂(NHtBu)₂ → O–SiH₂(NHtBu)* + tBuNH₂. Its Si atom is bonded to one O of the face's own", "molecules": ["SiH₂(NHtBu)₂, bis(tert-butylamino)silane (BTBAS)", "OH, hydroxyl radical"], "series": [{"series": "on α-cristobalite SiO₂(101) with 4.9 single silanols per nm²: first SiH₂(NHtBu)₂ binds at O–H and loses NHtBu as tBuNH₂; and in this step the radical R takes a hydrogen from the grafted group's central atom", "what_changes": "the radical R", "here": "OH"}], "method": {"slab": "The slab was cut from the bulk crystal, with two sheets of tetrahedra. Its lowest layers are held at the bulk's places, and their cut bonds are capped with H. Its top was annealed with the learned potential PET-MAD-S 1.6, and r²SCAN+rVV10 then chose among several forms. The cell has r²SCAN+rVV10's own lattice constants. For this record DFT relaxed all but the 40 held atoms of the slab's 129 (Si₃₃C₄H₂₇NO₆₄), in a periodic cell of 12.86 by 12.86 Å at 99° (1.63 nm²) that is 25 Å high. Any DFT that went into making the slab beforehand, as for its lattice constants, was done in our DFT code, another plane-wave PAW code.", "dft": "Plane-wave PAW DFT in VASP 6.6.1, with a cutoff of 500 eV, the Γ point alone, Gaussian smearing of 0.01 eV and a dipole correction. Each gas is one molecule in a box, at the same cutoff. The PAW datasets are VASP's C_GW_new, H_GW, N_GW_new, O_GW_new and Si, whose projectors are applied in real space on slabs. Structures were converged on r²SCAN+rVV10's own forces, to 0.03 eV/Å unless a doubt says otherwise, by our optimiser, in which a learned potential only chooses the next point. Each energy is then a single point from a fresh start, with its total moment held at a whole number. Where a closed shell on a slab had orbitals that polarise easily, or a narrow gap, a start with opposed moments was tried too, and a triplet if that won, if the gap was narrow or, in r²SCAN+rVV10, if one atom had filled and empty levels close together. A molecule with a small gap was tried at other total moments. Other methods began from r²SCAN+rVV10's moments, and on a slab kept an open shell's total. The lowest state is given, and that search can miss a lower one. The values in HSE06-D3(BJ), rev-vdW-DF2 and RPBE are such single points on r²SCAN+rVV10's structures, and not those methods' own minima or saddles. RPBE has no dispersion term, so can put a state that dispersion binds, as it does a large adsorbed molecule, far too high. Short launches in RPBE start each run, seed its spins, and print the charges of r²SCAN+rVV10's orbitals, which they then hold still. Their energies and forces, of which VASP can warn, aren't used.", "search": "The radical was set down by rule at the 2 most open sites, and the path was sought in DFT from there, with no wider search. Another path, or another reaction altogether, may exist.", "clusters": "A value “on a cluster” is the slab's in HSE06-D3(BJ), plus the named method's less HSE06-D3(BJ)'s on H6NO2Si, which is cut from each structure around the reacting atoms, with H on its 2 cut bonds. A gas is its own cluster. Those runs are PySCF's, all-electron and scalar-relativistic (X2C), with density fitting and no counterpoise correction. The functionals are in x2c-TZVPPall with added diffuse functions, and the VV10 and rVV10 terms are evaluated on densities that were converged without them. CCSD(T) is on restricted Hartree–Fock orbitals in x2c-TZVPPall, with a frozen core, and without the empty natural orbitals that MP2 and HSE06 hardly fill. MP2 adds those orbitals and the step to x2c-QZVPPall with diffuse functions, without extrapolating. Whatever the cluster leaves out, such as most of a molecule's binding by dispersion, stays the hybrid's. As a test of the cut, the change from r²SCAN+rVV10 to HSE06-D3(BJ) in the reaction energy differs by 0.03 eV between cluster and slab, or 2% of that value. In six other cases, ωB97M-V's values on a cluster lay a mean 0.07 eV (6%) from its values on the whole slab in our DFT code, mostly binding more, and 0.19 eV (25%) for one adsorption.", "zero_point_terms": "They are harmonic, from the vibrations of 8 atoms at and around the reacting bonds, with all the others held. Each is for r²SCAN+rVV10's own states, and needn't suit a method whose value is between others. DFT's are from central differences of 0.03 Å, which soften the turning of an X–H, so that a free H₂'s or HF's reads up to about 200i cm⁻¹. "}, "known_errors": ["This sort of step hasn't been checked against measurements. Where 17 of our saddles' energies from the gas were set against experiments, mostly for small molecules on silicon and metals, r²SCAN+rVV10 was off by 0.38 eV on average (70% of their mean size), and too low in 16. On the same structures the error was 0.30 eV (55%) in rev-vdW-DF2, 0.28 eV (51%) in RPBE. These checks, and any counts of repeated searches, are from calculations in our DFT code, another code. On our DFT code's structures for 81 cases, VASP's barriers and energies differed from that code's by a mean 0.016 eV in r²SCAN+rVV10 (1.4% of their mean size), by 0.009 eV or less in HSE06-D3(BJ) and RPBE (under 1%), and by 0.031 eV in rev-vdW-DF2 (3%). In the 38 quickest of 64 cases that were repeated whole, r²SCAN+rVV10's values differed by a median 0.013 eV (1%). But three of those searches ended with another path or site, and had values up to fourfold, or 1.5 eV, apart.", "In our DFT code, a finer k-mesh moved barriers and reaction energies by under 0.01 eV on average (under 1%), and by 0.17 eV at most.", "Energies are electronic ones, extrapolated to no smearing, with no zero-point, thermal or entropy terms and no spin–orbit coupling. They hold for this slab and coverage, and the slab's size wasn't varied for this case."], "reacting_bonds": {"site_and_mechanism": "from a SiH₂ bonded to one N and one O", "bonds_to_form": ["O130–H114"], "bonds_to_break": ["Si112–H114"]}, "outcome": "No barrier was found along this path. DFT followed it downhill to the reacted state. It starts 0.11 eV below the reactants apart, with the gas's nearest atom 2.3 Å from one of the surface's. The path's largest rise is from the path's end to the products apart.", "values": [{"quantity": "barrier from the path's start to its end", "definition": "No saddle was found, in r²SCAN+rVV10. The other methods didn't test that.", "eV": {"r²SCAN+rVV10": 0.0}}, {"quantity": "largest rise", "definition": "Each method's own largest rise from one state to a later one, between the reactants and the products, among the states that it calculated. In r²SCAN+rVV10 it's from the path's end to the products apart.", "eV": {"r²SCAN+rVV10": 0.17, "CCSD(T) on a cluster": 0.11, "HSE06-D3(BJ)": 0.16, "rev-vdW-DF2": 0.16, "RPBE": 0.05, "ωB97M-V on a cluster": 0.1}, "agreement": "The slab's 3 methods with dispersion span 0.01 eV, or 6% of r²SCAN+rVV10's value.", "zero_point_term_to_add_eV": {"r²SCAN+rVV10": -0.03}}, {"quantity": "reaction energy", "definition": "The energy of the products apart less that of the reactants apart. It's negative where the step releases energy. The surface after was relaxed from this path's end, and may not be in its lowest form.", "eV": {"r²SCAN+rVV10": -1.23, "CCSD(T) on a cluster": -1.14, "HSE06-D3(BJ)": -1.28, "rev-vdW-DF2": -1.44, "RPBE": -1.39, "ωB97M-V on a cluster": -1.14}, "agreement": "The slab's 3 methods with dispersion agree on the sign, and span 0.21 eV, or 17% of r²SCAN+rVV10's value. RPBE, without dispersion, has the same sign as r²SCAN+rVV10.", "zero_point_term_to_add_eV": {"r²SCAN+rVV10": 0.09}}, {"quantity": "reaction energy before anything leaves", "definition": "The energy of the path's end less that of the reactants apart.", "eV": {"r²SCAN+rVV10": -1.41, "CCSD(T) on a cluster": -1.25, "HSE06-D3(BJ)": -1.43, "rev-vdW-DF2": -1.6, "RPBE": -1.44, "ωB97M-V on a cluster": -1.25}, "agreement": "The slab's 3 methods with dispersion agree on the sign, and span 0.19 eV, or 13% of r²SCAN+rVV10's value. RPBE, without dispersion, has the same sign as r²SCAN+rVV10.", "zero_point_term_to_add_eV": {"r²SCAN+rVV10": 0.12}}, {"quantity": "desorption energy of what leaves", "definition": "The energy of the products apart less that of the path's end. It includes the surface's relaxation afterwards, and no barrier to it was searched for.", "eV": {"r²SCAN+rVV10": 0.17, "CCSD(T) on a cluster": 0.11, "HSE06-D3(BJ)": 0.16, "rev-vdW-DF2": 0.16, "RPBE": 0.05, "ωB97M-V on a cluster": 0.1}, "agreement": "The slab's 3 methods with dispersion agree on the sign, and span 0.01 eV, or 6% of r²SCAN+rVV10's value. RPBE, without dispersion, has the same sign as r²SCAN+rVV10.", "zero_point_term_to_add_eV": {"r²SCAN+rVV10": -0.03}}], "notes": ["A separate search over sites and conformers found no product of this equation alone that lies more than 0.05 eV below this path's.", "HSE06-D3(BJ)'s exact exchange is on VASP's coarser grid (PRECFOCK = Fast). "], "states": {"about": "All of these are r²SCAN+rVV10's, unless a key names another method. An atom's number is its place in the cell, and a bonded neighbour is any atom within about 1.3 times the sum of the covalent radii, which at a saddle can be a mere contact. Energies count from the surface before the step, with any arriving gas far away. Stiff vibrations are the harmonic ones above 1300 cm⁻¹, of the atoms around the reacting bonds alone. An atom's moment is that within its Voronoi cell. A slab's gap and edges are those of the whole thin slab at its k-points, surface states and underside included, so they aren't the material's own. Where a molecule has no bound empty level, its LUMO is a state of its box. The dipole is the whole cell's, and is positive where its positive end is on top. Bader's charges are from VASP's smooth valence density, in basins that critic2 found, and in tests lay up to 0.23 e from those of our DFT code (about 6% of Si's, and 10% of H's). ", "in_order": [{"state": "the surface before the step", "is": "a minimum", "lengths_Å": {"Si112–H114": 1.48}, "stiff_vibrations_per_cm": [1354, 2215, 2222, 3389], "bonded_neighbours_Å": {"Si112": "H113 1.48, H114 1.48, O104 1.63, N119 1.74", "H114": "Si112 1.48"}, "bader_charges_e": {"Si112": 2.9, "H114": -0.65}, "gap_eV": {"r²SCAN+rVV10": 5.27, "HSE06-D3(BJ)": 6.12}, "band_edges_from_the_vacuum_eV": {"r²SCAN+rVV10": {"highest_filled": -6.45, "lowest_empty": -1.18}, "HSE06-D3(BJ)": {"highest_filled": -7.12, "lowest_empty": -1.0}}, "dipole_e_Å": 0.27}, {"state": "the arriving gas", "is": "a molecule of HO", "stiff_vibrations_per_cm": [3693], "bonded_neighbours_Å": {"O130": "H131 0.97"}, "bader_charges_e": {"O130": -0.61}, "moments_muB": {"molecule": 1.0, "O130": 0.95}, "homo_lumo_gap_eV": {"r²SCAN+rVV10": 2.33, "HSE06-D3(BJ)": 4.09}}, {"state": "the path's start", "is": "no minimum, but the point from which DFT's free relaxation began, as a rule placed it", "energy_eV": -0.11, "lengths_Å": {"O130–H114": 2.25, "Si112–H114": 1.5}}, {"state": "the path's end", "is": "a minimum", "energy_eV": -1.41, "lengths_Å": {"O130–H114": 0.97, "Si112–H114": 2.57}, "stiff_vibrations_per_cm": [1347, 1622, 2121, 3382, 3563, 3824], "bonded_neighbours_Å": {"Si112": "H113 1.49, O104 1.63, N119 1.74", "H114": "O130 0.97", "O130": "H131 0.96, H114 0.97"}, "bader_charges_e": {"Si112": 2.2, "H114": 0.62, "O130": -1.3}, "moments_muB": {"cell": 1.0, "Si112": 0.48, "H114": 0.16, "H113": 0.11, "N119": 0.11}, "gap_eV": {"r²SCAN+rVV10": 2.22, "HSE06-D3(BJ)": 2.77}, "dipole_e_Å": 0.07}, {"state": "the surface after the step", "is": "a minimum", "stiff_vibrations_per_cm": [1349, 2097, 3382], "bonded_neighbours_Å": {"Si112": "H113 1.50, O104 1.64, N119 1.74"}, "bader_charges_e": {"Si112": 2.18}, "moments_muB": {"cell": 1.0, "Si112": 0.64, "H113": 0.12}, "gap_eV": {"r²SCAN+rVV10": 2.32, "HSE06-D3(BJ)": 2.91}, "band_edges_from_the_vacuum_eV": {"r²SCAN+rVV10": {"highest_filled": -4.9, "lowest_empty": -2.58}, "HSE06-D3(BJ)": {"highest_filled": -5.35, "lowest_empty": -2.43}}, "dipole_e_Å": 0.23}, {"state": "the leaving gas", "is": "a molecule of H₂O", "lengths_Å": {"O130–H114": 0.96}, "stiff_vibrations_per_cm": [1632, 3779, 3883], "bonded_neighbours_Å": {"H114": "O130 0.96", "O130": "H131 0.96, H114 0.96"}, "bader_charges_e": {"H114": 0.62, "O130": -1.23}, "homo_lumo_gap_eV": {"r²SCAN+rVV10": 7.19, "HSE06-D3(BJ)": 7.96}}]}, "structures": {"about": "Positions in Å of the reacting groups and the atoms that hold them, with the vacuum along +z. The slab is periodic in its plane, so two bonded atoms may be printed a cell apart. The minima and saddles are r²SCAN+rVV10's.", "the path's start": "O104 5.00 11.70 14.28; Si112 4.21 11.54 15.69; H113 3.34 12.72 15.94; H114 5.21 11.45 16.81; N119 3.23 10.13 15.48; O130 6.31 10.90 18.69; H131 6.51 11.73 19.17", "the path's end": "O104 4.94 11.65 14.24; Si112 4.16 11.49 15.66; H113 3.30 12.68 15.92; H114 5.29 11.33 17.96; N119 3.16 10.08 15.47; O130 5.18 11.17 18.91; H131 5.76 11.81 19.33"}, "run_times": ["search for the lowest product with the learned potential PET-MAD and D3(BJ), 2 runs (131 to 145 atoms): 716 to 955 s each on 16 vCPUs (AMD EPYC).", "first guesses at the step's saddles with the learned potential PET-MAD and D3(BJ) (145 atoms): 638 s on 16 vCPUs (AMD EPYC).", "relaxations with a learned potential, and not DFT (129 atoms): 52 s on one shared H100.", "checks of the proposed structures with the learned potential PET-MAD and D3(BJ) (145 atoms): 141 s on 8 vCPUs (AMD EPYC).", "single points of a molecule or a capped cluster in HSE06-D3(BJ), ωB97M-V, r²SCAN+rVV10, in a triple-zeta basis, in PySCF, 5 runs (2 to 10 atoms): 11 to 86 s each on 8 vCPUs (AMD EPYC, Intel Xeon).", "CCSD(T) of a molecule or a capped cluster in a triple-zeta basis, with MP2 in a quadruple-zeta one, in PySCF, 4 runs (2 to 8 atoms): 7 to 50 s each on 8 vCPUs (AMD EPYC, Intel Xeon).", "CCSD(T) of a molecule or a capped cluster in a triple-zeta basis, with MP2 in a quadruple-zeta one, in PySCF (10 atoms): 103 s on 16 vCPUs (Intel Xeon)."]}